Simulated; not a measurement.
{"subject": "A step of wet etching: the Si–H bond of Si(GeH₃)₃–H, attacked in water by peracetic acid with HF, as an oxidant, with 3 further water molecules", "context": "The cluster is a free molecule that stands for one site of SiGe, with no lattice to hold it. The etchant is met in mixtures of HF, H₂O₂ and acetic acid. Clusters and etchants are crossed systematically, so this needn't be a workable etch, and one step's rate isn't a film's etch rate.", "cluster_smiles": "[GeH3][Si:1]([GeH3])([GeH3])[H:2]", "etchant_smiles": "[OH:3][O:4]C(C)=O.F", "numbered_atoms": "1 is the centre, 2 leaves it, and 3 or an atom like it attacks, and parts from 4. Protons on N, O, S and halogens are free to move, so the names are of the starting forms.", "total_charge": 0, "method": {"search": "A learned potential (OrbMol-v2), with a correction for the solvent that we fitted to DFT, searched at random for the complexes, intermediates and saddles, with protons passing directly or by way of the other molecules. It kept only paths on which the named etchant breaks the named bond, though a water may bind the centre too, and which leave the cluster's other bonds whole. So an attack by another of the molecules, on another bond or on a capping group may be faster. Most of that search ran on a quicker network that we taught to copy the potential, which then refined the lowest. A further search sought only a 1,2-shift, in which the oxidant's O binds one end of the bond, and the other end moves on to it as the oxidant splits. All structures are closed shells, so no path by way of radicals, or of the solid's own electrons and holes, was searched.", "structures_and_vibrations": "B3LYP-D4 in PySCF, in a C-PCM continuum of water with SMD's radii (but at least 2 Å for metals), then converged the lowest candidates, followed each saddle downhill to both its ends by relaxations in short steps, and gave the vibrations, by differences of its forces. Its basis is def2-SVP on H to F, and def2-TZVP on heavier atoms without the main groups' f functions, with diffuse functions on N, chalcogens and halogens. Every structure, vibration and energy here is from DFT or beyond. ", "energies": "Final energies are single points by PySCF, in the def2-TZVPD basis with density fitting, in SMD's continuum of water at 25 °C, with SMD18's radii for Br and I and at least 2 Å for each metal. Elements past Kr have def2's scalar-relativistic core potentials, and there is no other relativity, no spin–orbit coupling and no counterpoise correction. The second continuum is C-PCM, with 1.2 times the van der Waals radii (1.32 Å for H, and at least 2.4 Å for metals) and no surface tensions. The values in a vacuum are on the same structures. There most ions with two or more negative charges don't bind their last electrons, which only the basis holds in. CCSD(T) is a composite estimate of its basis limit in a vacuum, with ωB97M-V's solvation energy added: Hartree–Fock in quadruple zeta, MP2's correlation extrapolated from triple and quadruple zeta (both by PySCF), and Psi4's DLPNO-CCSD(T) less its local MP2 in triple zeta, with its normal cut-offs, but for a tight one on pairs and looser ones on triples. The bases are jun-cc-pV(n+d)Z for H, B to F and Al to Cl, cc-pwCVnZ for the d block, and aug-cc-pwCVnZ less its highest diffuse shell for the heavier p block, with core potentials from Cu on. The d block's outer cores and the heavier p block's d shells are correlated, and other cores are frozen. On 14 small reactions of ours, the local approximation was 0.014 eV (0.6% of their mean size) from canonical CCSD(T) on average, and at most 0.04 eV (3%), and bound every complex a little too weakly.", "charges_and_bond_orders": "Charges, Wiberg's bond orders (both in intrinsic atomic orbitals) and frontier levels are ωB97M-V's in SMD. Atoms are numbered by their lines in that point's own structure, and angles are in degrees.", "free_energies": "A free energy adds to each method's energy the zero-point and thermal terms of a rigid rotor and harmonic oscillator, with Grimme's free-rotor entropy for soft modes, at 1 mol/L. Each state is the lowest arrangement that was found for it, with no symmetry number or entropy of conformers, so values are for one bond. Changes of conformer and of hydrogen bonds, the moves of protons away from an intermediate's centre or within the reactants' and products' complexes, and a metal's uptake of water are all taken to be fast.", "barriers_and_rates": "The barrier is the largest rise in free energy along the path, from the separate reactants, their complex, or any intermediate that is reached before that rise's top. B3LYP-D4, with estimated thermal terms, judges which minima off the path are so reached. But where such a minimum seemed deep enough to raise the barrier, and its way in lay within about 30 kJ/mol of that top, ωB97M-V at 25 °C settles it for all methods. Every method's barrier is along the path that is lowest by ωB97M-V, which needn't be its own lowest. Rates are Eyring's, with no tunnelling or recrossing. The continuum is that of pure water at 25 °C at every temperature, which is a rough stand-in for a hot or concentrated bath, and its own entropy is counted in the energy. Bringing molecules together costs a gas's entropy here, so a barrier from the separate reactants probably grows too fast with temperature, by roughly 15 kJ/mol in 100 K, and these rates give no reliable activation energy."}, "known_errors": "These calculations missed their check against measurements, in every method. On 31 measured rates of molecules in water, ωB97M-V's barriers are 13 kJ/mol (17%) off on average, which is over a hundredfold in rate. It orders 49 of 53 clearly different pairs of molecules' rates rightly, but its differences are about as far off as the measured ones are large. Against 19 etch rates of Si, Ge and their compounds, each taken as one site's barrier, it's 27 kJ/mol (30%) off, and orders only 16 of 21 clear pairs rightly, so it doesn't predict selectivities. Its 22 activation energies are 30 kJ/mol (51%) too low on average. No molecule tested an oxidation, fluoride's attack on Si, or any bond of Si or Ge but Si–O, and nothing tested HfO₂, ZrO₂, a low-k film or any III–V compound but AlN. For Si–Si and Si–H bonds, ωB97M-V's barriers are 4 kJ/mol (5%) off on average against five etch rates of silicon, in baths with no oxidant. In our oxidations by peroxides, ωB97M-V is on average 14 kJ/mol (about 12% of the barrier) above CCSD(T) at 100 highest saddles whose O–O is over 1.7 Å, by up to 49, but on average level with it at 292 shorter ones. So a barrier with a long O–O is probably too high, and its choice between two mechanisms with unlike O–O lengths is unreliable. The products' complex is the lowest oxidised form that was found, which may lie further steps beyond the last saddle. In our own tests, three new searches in place of the one, with an earlier and less thorough way of following them up, moved 102 barriers by 4 kJ/mol (6%) on average, 13 of them by over 10, and by at most 26. Converging and vibrating the structures again in a triple-zeta basis on every atom moved 21 smaller cases' barriers by 1.2 kJ/mol (1.4%) on average, and by at most 4. The forces leave out the grid's response. Adding it, on a finer grid, moved 34 structures' free energies by 0.3 kJ/mol on average (0.4% of a typical barrier), and by at most 3.", "separate_reactants": {"about": "The zero of every level is the cluster alone at 1 mol/L, and the etchant together with its waters at 1 mol/L, each in the continuum. That leaves out the coming together of C₂H₄O₃ and HF from a dilute bath, whose free energy is +7 kJ/mol by ωB97M-V at 1 mol/L, from three waters round each.", "cluster": {"centre": "Si2", "centre's_charge": 0.14, "centre's_neighbours": [{"atoms": "Si2–H8", "group": "H, which leaves", "length_ang": 1.49, "bond_order": 0.96, "charge": -0.1}, {"atoms": "Si2–Ge1", "group": "GeH₃", "length_ang": 2.39, "bond_order": 0.99, "charge": 0.24, "angle_from_the_leaving_atom": 109}, {"atoms": "Si2–Ge3", "group": "GeH₃", "length_ang": 2.391, "bond_order": 0.99, "charge": 0.24, "angle_from_the_leaving_atom": 109}, {"atoms": "Si2–Ge4", "group": "GeH₃", "length_ang": 2.39, "bond_order": 0.99, "charge": 0.24, "angle_from_the_leaving_atom": 109}], "highest_filled_eV": -9.488, "lowest_empty_eV": 1.269}, "etchant_with_its_waters": {"molecules": "C₂H₄O₃ + HF + 3 H₂O", "highest_filled_eV": -11.069}}, "mechanism": "oxidation in one step", "lowest_path_found": [{"point": "the reactants' complex", "molecules": "C₂H₄O₃ + Ge₃SiH₁₀ + HF + 3 H₂O", "free_energy_at_25_C_kJ_per_mol": {"ωB97M-V": 17.2, "PBE0-D3(BJ)": 14.1, "r²SCAN-D4": 20.6, "LC-ωPBE-D3(BJ)": 12.1, "ωB97M-V in C-PCM": 35.7}, "energy_without_thermal_terms_by_ωB97M-V_kJ_per_mol": -35.6, "centre": "Si2", "centre's_charge": 0.12, "centre's_neighbours": [{"atoms": "Si2–H5", "group": "H, which leaves", "length_ang": 1.482, "bond_order": 0.95, "charge": -0.11}, {"atoms": "Si2–Ge1", "group": "GeH₃", "length_ang": 2.39, "bond_order": 0.99, "charge": 0.25, "angle_from_the_leaving_atom": 109}, {"atoms": "Si2–Ge3", "group": "GeH₃", "length_ang": 2.389, "bond_order": 0.99, "charge": 0.25, "angle_from_the_leaving_atom": 108}, {"atoms": "Si2–Ge4", "group": "GeH₃", "length_ang": 2.388, "bond_order": 0.99, "charge": 0.25, "angle_from_the_leaving_atom": 108}]}, {"point": "saddle 1", "what": "Between the two ends of its descents, Si2–O6 forms, H5–O6 forms, Si2–H5 breaks, O6–O7 breaks, H24 moves from F11 to O13, H29 moves from O6 to O12, H30 moves from O12 to F11 and H31 moves from O13 to O10.", "unstable_mode_per_cm": "585i", "that_mode_mostly_changes": ["H5–O6", "O6–O7"], "free_energy_at_25_C_kJ_per_mol": {"ωB97M-V": 139.5, "PBE0-D3(BJ)": 116.8, "r²SCAN-D4": 87.0, "LC-ωPBE-D3(BJ)": 155.4, "ωB97M-V in C-PCM": 147.0}, "energy_without_thermal_terms_by_ωB97M-V_kJ_per_mol": 90.5, "centre": "Si2", "centre's_charge": 0.46, "centre's_neighbours": [{"atoms": "Si2–H5", "group": "H, which leaves", "length_ang": 1.555, "bond_order": 0.66, "charge": -0.09}, {"atoms": "Si2–Ge1", "group": "GeH₃", "length_ang": 2.392, "bond_order": 0.95, "charge": 0.2, "angle_from_the_leaving_atom": 119}, {"atoms": "Si2–Ge3", "group": "GeH₃", "length_ang": 2.402, "bond_order": 0.94, "charge": 0.19, "angle_from_the_leaving_atom": 127}, {"atoms": "Si2–Ge4", "group": "GeH₃", "length_ang": 2.477, "bond_order": 0.81, "charge": 0.1, "angle_from_the_leaving_atom": 87}, {"atoms": "Si2–O6", "group": "O(O)", "length_ang": 1.829, "bond_order": 0.43, "charge": -0.53, "hydrogen_bonds_accepted": 1, "angle_from_the_leaving_atom": 62}], "other_changing_bonds": [{"atoms": "H5–O6", "length_ang": 1.758, "bond_order": 0.18}, {"atoms": "O6–O7", "length_ang": 1.677, "bond_order": 0.68}, {"atoms": "O10–H31", "length_ang": 1.535, "bond_order": 0.17}, {"atoms": "F11–H30", "length_ang": 1.091, "bond_order": 0.46}, {"atoms": "O12–H30", "length_ang": 1.27, "bond_order": 0.36}, {"atoms": "O13–H31", "length_ang": 1.027, "bond_order": 0.64}]}, {"point": "the products' complex", "molecules": "Ge₃SiH₁₀O + C₂H₄O₂ + HF + 3 H₂O", "free_energy_at_25_C_kJ_per_mol": {"ωB97M-V": -382.7, "PBE0-D3(BJ)": -384.0, "r²SCAN-D4": -377.4, "LC-ωPBE-D3(BJ)": -389.2, "ωB97M-V in C-PCM": -377.9}, "energy_without_thermal_terms_by_ωB97M-V_kJ_per_mol": -441.3, "centre": "Si2", "centre's_charge": 0.58, "centre's_neighbours": [{"atoms": "Si2–H5", "group": "H(O), which leaves", "length_ang": 2.866, "bond_order": 0, "charge": 0.39}, {"atoms": "Si2–Ge1", "group": "GeH₃", "length_ang": 2.397, "bond_order": 0.95, "charge": 0.21}, {"atoms": "Si2–Ge3", "group": "GeH₃", "length_ang": 2.396, "bond_order": 0.96, "charge": 0.22}, {"atoms": "Si2–Ge4", "group": "GeH₃", "length_ang": 2.39, "bond_order": 0.97, "charge": 0.23}, {"atoms": "Si2–O6", "group": "OH", "length_ang": 1.693, "bond_order": 0.71, "charge": -0.85, "hydrogen_bonds_accepted": 1}], "imaginary_modes_counted_as_real_per_cm": ["5i"]}], "barrier": {"at_25_C_kJ_per_mol": {"ωB97M-V": 139.5, "PBE0-D3(BJ)": 116.8, "r²SCAN-D4": 87.0, "LC-ωPBE-D3(BJ)": 155.4, "ωB97M-V in C-PCM": 147.0}, "range_over_the_methods_kJ_per_mol": 68.4, "that_range_as_percent_of_ωB97M-V's_barrier": 49, "by_ωB97M-V_it_runs": "from the separate reactants to saddle 1", "its_parts_by_ωB97M-V_kJ_per_mol": {"energy_in_a_vacuum": 92.8, "the_continuum": -2.3, "zero_point_energy": -7.1, "thermal_enthalpy": 0.8, "minus_T_times_entropy": 55.3}, "the_same_rise_by_the_structures'_B3LYP-D4_kJ_per_mol": 119.1}, "rates": [{"celsius": 25, "barrier_by_ωB97M-V_kJ_per_mol": 139.5, "log10_of_the_rate_per_second_with_1_mol_per_L_of_etchant_with_its_parts_together": {"ωB97M-V": -11.7, "PBE0-D3(BJ)": -7.7, "r²SCAN-D4": -2.5, "LC-ωPBE-D3(BJ)": -14.4, "ωB97M-V in C-PCM": -13.0}}, {"celsius": 80, "barrier_by_ωB97M-V_kJ_per_mol": 150.3, "log10_of_the_rate_per_second_with_1_mol_per_L_of_etchant_with_its_parts_together": {"ωB97M-V": -9.4, "PBE0-D3(BJ)": -6.0, "r²SCAN-D4": -1.6, "LC-ωPBE-D3(BJ)": -11.7, "ωB97M-V in C-PCM": -10.5}}], "rival_saddles": [{"between_the_same_states_as": "saddle 1", "point": "saddle 2", "what": "Between the two ends of its descents, Si2–O6 forms, H5–O6 forms, Si2–H5 breaks, O6–O7 breaks and H24 moves from O6 to F11.", "unstable_mode_per_cm": "787i", "that_mode_mostly_changes": ["H5–O6", "Si2–H5"], "free_energy_at_25_C_kJ_per_mol": {"ωB97M-V": 143.5, "PBE0-D3(BJ)": 107.7, "r²SCAN-D4": 74.5, "LC-ωPBE-D3(BJ)": 158.3, "ωB97M-V in C-PCM": 160.7}, "energy_without_thermal_terms_by_ωB97M-V_kJ_per_mol": 98.0, "centre": "Si2", "centre's_charge": 0.17, "centre's_neighbours": [{"atoms": "Si2–H5", "group": "H, which leaves", "length_ang": 1.59, "bond_order": 0.64, "charge": 0.01}, {"atoms": "Si2–Ge1", "group": "GeH₃", "length_ang": 2.391, "bond_order": 0.99, "charge": 0.27, "angle_from_the_leaving_atom": 109}, {"atoms": "Si2–Ge3", "group": "GeH₃", "length_ang": 2.397, "bond_order": 0.98, "charge": 0.26, "angle_from_the_leaving_atom": 105}, {"atoms": "Si2–Ge4", "group": "GeH₃", "length_ang": 2.393, "bond_order": 0.99, "charge": 0.27, "angle_from_the_leaving_atom": 103}, {"atoms": "Si2–O6", "group": "OH(O)", "length_ang": 2.899, "bond_order": 0.12, "charge": -0.44, "hydrogen_bonds_accepted": 0, "angle_from_the_leaving_atom": 11}], "other_changing_bonds": [{"atoms": "H5–O6", "length_ang": 1.371, "bond_order": 0.29}, {"atoms": "O6–O7", "length_ang": 1.759, "bond_order": 0.6}, {"atoms": "O6–H24", "length_ang": 1.024, "bond_order": 0.66}], "other_imaginary_modes_counted_as_real_per_cm": ["6i"]}], "net_reaction": {"about": "That bond's reaction with the neutral reagent, between separate molecules in the continuum with no explicit water, each at 1 mol/L but for water, which is pure. The path's own products may differ from these, as by taking up water. Against eight measured equilibria, ωB97M-V's net reactions are 28 kJ/mol (109%) too favourable for the four in which HF replaces a borate's OH, and 6 (47%) off on average for the rest.", "smiles": "CC(=O)OO + [GeH3][SiH]([GeH3])[GeH3] >> CC(=O)O + O[Si]([GeH3])([GeH3])[GeH3]", "free_energy_at_25_C_kJ_per_mol": {"ωB97M-V": -400.2, "PBE0-D3(BJ)": -391.2, "r²SCAN-D4": -386.9, "LC-ωPBE-D3(BJ)": -401.4, "CCSD(T)": -408.5, "ωB97M-V in C-PCM": -395.9}, "energy_without_thermal_terms_by_ωB97M-V_kJ_per_mol": -406.8}, "starts_in_the_search": 10865, "doubts": ["Some of these results are doubtful; see the notes after them."], "series": ["Si–H, with H or GeH₃ on the centre, in which what changes is the number of GeH₃ groups on the centre", "Si–H, with OH or GeH₃ on the centre, in which what changes is the number of GeH₃ groups on the centre", "Si–H, with F or GeH₃ on the centre, in which what changes is the number of GeH₃ groups on the centre", "Si–H, with SiH₃ or GeH₃ on the centre, in which what changes is the number of GeH₃ groups on the centre", "M–H with three M′H₃ groups, in which what changes is the elements M and M′", "Si(GeH₃)₃–H with each etchant"], "structures_ang": {"the separate cluster": ["Ge -1.909 -0.690 0.993", "Si -0.333 0.466 -0.381", "Ge 1.278 1.575 0.994", "Ge 0.770 -1.084 -1.828", "H -2.629 0.277 1.957", "H -1.181 -1.755 1.840", "H -2.979 -1.405 0.141", "H -1.051 1.481 -1.202", "H 0.602 2.580 1.951", "H 2.040 0.540 1.848", "H 2.310 2.343 0.141", "H 1.814 -0.373 -2.716", "H 1.503 -2.151 -0.988", "H -0.236 -1.806 -2.750"], "the reactants' complex": ["Ge -1.482 2.276 1.633", "Si -1.305 0.463 0.087", "Ge -1.758 1.211 -2.136", "Ge -2.801 -1.301 0.685", "H 0.080 -0.064 0.124", "O 2.638 -0.960 -2.023", "O 2.253 0.414 -1.937", "C 2.472 0.950 -0.719", "C 2.145 2.411 -0.721", "O 2.890 0.317 0.230", "F 0.327 -3.318 0.075", "O 1.802 -1.992 1.405", "O 0.396 -2.244 -2.396", "O 0.236 -0.991 3.369", "H -0.662 3.496 1.165", "H -0.971 1.870 3.034", "H -2.954 2.716 1.777", "H -0.794 2.341 -2.556", "H -1.604 0.052 -3.147", "H -3.202 1.743 -2.248", "H -2.784 -2.428 -0.369", "H -4.244 -0.764 0.788", "H -2.428 -1.917 2.051", "H 1.745 -1.414 -2.187", "H 1.477 2.620 0.126", "H 3.081 2.970 -0.565", "H 1.676 2.727 -1.660", "H 2.185 -1.246 0.894", "H 1.257 -1.575 2.126", "H 0.974 -2.724 0.647", "H -0.363 -1.669 -2.578", "H 0.231 -2.635 -1.508", "H -0.662 -1.313 3.186", "H 0.151 -0.023 3.348"], "saddle 1": ["Ge 1.251 -1.197 -2.907", "Si -0.185 -1.000 -1.005", "Ge 0.597 -2.317 0.845", "Ge -2.004 -2.523 -1.721", "H -1.253 0.130 -0.968", "O 0.325 0.643 -0.387", "O 1.908 0.929 0.088", "C 2.002 1.169 1.362", "C 3.425 1.276 1.845", "O 1.048 1.278 2.144", "F -2.020 3.410 0.247", "O -0.295 3.015 -1.313", "O -1.472 1.608 1.986", "O -2.807 -0.572 1.727", "H 2.629 -0.525 -2.695", "H 0.619 -0.542 -4.159", "H 1.509 -2.680 -3.261", "H -0.440 -2.374 1.997", "H 0.819 -3.780 0.394", "H 1.921 -1.824 1.474", "H -2.654 -2.100 -3.071", "H -1.625 -4.022 -1.900", "H -3.186 -2.522 -0.705", "H -1.720 2.296 1.295", "H 3.667 0.332 2.361", "H 4.132 1.421 1.019", "H 3.503 2.098 2.571", "H -3.124 -0.788 0.833", "H -0.012 2.081 -1.063", "H -1.247 3.262 -0.509", "H -0.464 1.422 1.920", "H -1.996 0.743 1.818", "H -0.628 2.967 -2.224", "H -2.221 -1.312 1.963"], "the products' complex": ["Ge -0.007 2.706 -2.070", "Si 1.364 1.270 -0.726", "Ge 3.193 0.412 -2.014", "Ge 2.107 2.390 1.250", "H -0.979 0.308 0.615", "O 0.436 -0.037 -0.180", "O -2.740 -1.287 0.799", "C -2.809 -0.106 1.135", "C -4.056 0.536 1.668", "O -1.784 0.723 1.051", "F -0.207 -4.151 -0.756", "O -0.793 -3.134 1.309", "O 1.311 -1.590 1.932", "O 0.006 -1.802 -2.082", "H -0.602 1.929 -3.264", "H 0.826 3.880 -2.625", "H -1.176 3.289 -1.247", "H 2.668 -0.435 -3.194", "H 4.043 1.566 -2.585", "H 4.104 -0.485 -1.149", "H 0.902 2.814 2.115", "H 3.012 1.469 2.095", "H 2.907 3.653 0.873", "H 0.239 -0.741 -0.875", "H -4.387 1.315 0.964", "H -4.848 -0.210 1.798", "H -3.836 1.031 2.626", "H -0.468 -3.711 0.177", "H -0.001 -2.616 1.628", "H -1.476 -2.448 1.107", "H 1.202 -1.092 2.756", "H 1.081 -0.954 1.216", "H -0.024 -2.705 -1.694", "H 0.791 -1.790 -2.654"], "saddle 2": ["Ge -1.440 1.514 -2.507", "Si -1.165 1.653 -0.137", "Ge 0.605 3.085 0.612", "Ge -3.243 2.156 0.938", "H -0.811 0.211 0.430", "O -0.901 -1.153 0.544", "O -0.946 -2.891 0.811", "C -0.067 -3.276 1.690", "C -0.187 -4.748 2.031", "O 0.781 -2.556 2.223", "F 0.029 -1.468 -1.782", "O 2.227 -0.695 -1.362", "O 2.327 -0.537 1.232", "O 2.618 1.705 -2.404", "H -2.425 0.385 -2.859", "H -0.115 1.282 -3.254", "H -2.038 2.857 -2.982", "H 0.395 3.438 2.097", "H 1.980 2.410 0.451", "H 0.585 4.382 -0.221", "H -3.685 3.584 0.559", "H -3.086 2.075 2.469", "H -4.333 1.163 0.490", "H -0.566 -1.297 -0.412", "H -0.524 -4.823 3.077", "H -0.898 -5.272 1.380", "H 0.810 -5.206 1.955", "H 2.363 0.222 -1.752", "H 2.286 -0.608 -0.351", "H 1.199 -1.048 -1.594", "H 1.988 0.327 1.513", "H 1.683 -1.200 1.585", "H 2.781 2.335 -1.682", "H 1.773 1.994 -2.789"]}, "notes_on_the_results": {"doubts": ["By PBE0-D3(BJ) and r²SCAN-D4, saddle 2 is lower than saddle 1, so their own lowest path would cross that one."]}, "run_times": ["search by a learned potential (OrbMol-v2) plus a model of solvation, 2 runs (34 atoms): 439 to 682 s each on 32 vCPUs (AMD EPYC).", "convergence of saddles, with the descents to their ends, by B3LYP-D4 in C-PCM water, in PySCF, 2 runs (34 atoms): 1,756 to 1,801 s each on 16 vCPUs (AMD EPYC, Intel Xeon).", "relaxation of the lowest candidates by B3LYP-D4 in C-PCM water, in PySCF, 2 runs (34 atoms): 834 to 1,050 s each on 16 vCPUs (AMD EPYC, Intel Xeon).", "vibrations by B3LYP-D4 in C-PCM water, in PySCF, 4 runs (34 atoms): 1,567 to 2,908 s each on 32 vCPUs (AMD EPYC).", "def2-TZVPD single points in PySCF, in four functionals in SMD water, and in ωB97M-V also in C-PCM and a vacuum, 4 runs (34 atoms): 1,192 to 1,682 s each on 8 vCPUs (AMD EPYC).", "search by a learned potential (OrbMol-v2) plus a model of solvation, 4 runs (14 to 20 atoms): 23 to 1,059 s each on 16 vCPUs (AMD EPYC, Intel Xeon).", "relaxation of the lowest candidates by B3LYP-D4 in C-PCM water, in PySCF, 5 runs (8 to 20 atoms): 30 to 468 s each on 4 vCPUs (AMD EPYC).", "vibrations by B3LYP-D4 in C-PCM water, in PySCF, 4 runs (14 to 20 atoms): 179 to 301 s each on 16 vCPUs (AMD EPYC, Intel Xeon).", "def2-TZVPD single points in PySCF, in four functionals in SMD water, and in ωB97M-V also in C-PCM and a vacuum, 6 runs (8 to 20 atoms): 44 to 441 s each on 4 vCPUs (AMD EPYC).", "search by a learned potential (OrbMol-v2) plus a model of solvation, 2 runs (8 to 9 atoms): 22 to 279 s each on 4 vCPUs (AMD EPYC).", "vibrations by B3LYP-D4 in C-PCM water, in PySCF, 2 runs (8 to 9 atoms): 50 to 58 s each on 4 vCPUs (AMD EPYC).", "relaxation of the lowest candidates by B3LYP-D4 in C-PCM water, in PySCF (15 atoms): 36 s on 8 vCPUs (AMD EPYC)."]}